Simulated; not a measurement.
{"formula": "Rb2Se3", "space_group": "Cmc2_1", "property": "surface energy and band edges", "of": {"face": "(0 1 0)", "termination": "Se, with 2 Se at 0.52 Å beneath it as cut"}, "method": {"name": "r²SCAN+rVV10 on a slab, with HSE06 for the band edges that are marked so", "program": "dft", "known_error": "In our tests on ten faces, ionisation energies were on average 0.4 eV off in HSE06 and 0.8 in r²SCAN, and up to 1.1 and 1.7 too low (MgO), and seven faces' affinities 0.3 and 0.4 eV off on average, and up to 0.9 and 1.2; the surface energy is untested."}, "notes": ["The band edges are the crystal's own, and leave out the face's states in the gap.", "The slab is bare and stoichiometric. A learned potential (PET-OMat) chose its cut and starting positions, from which r²SCAN+rVV10 relaxed it, with its middle held. A reconstruction may have been missed."], "caution": "The crystal's structure or ground state is in some doubt; see the notes after the results.", "structure": {"cell": {"a": 7.766, "b": 10.853, "c": 7.838}, "sites": [["Rb", "4a", 0, 0.0802, 0], ["Rb", "4a", 0, 0.402, 0.2209], ["Se", "4a", 0, 0.2893, 0.6699], ["Se", "8b", 0.2411, 0.3377, 0.8473]], "relaxed_in": "r²SCAN+rVV10", "starting_structure": "a measured one from the Crystallography Open Database", "slab": {"atoms": 40, "thickness_A": 21.7, "surface_cell": {"a": 7.77, "b": 7.84, "gamma": 90.0}}}, "values": {"surface_energy_J_per_m2": 0.38, "ionisation_energy_eV": 4.84, "electron_affinity_eV": 3.88, "ionisation_energy_hse06_eV": 5.22, "electron_affinity_hse06_eV": 3.65, "gap_at_face_eV": 0.46, "filled_surface_states_above_valence_top_eV": 0.49, "tensile_surface_stress_averaged_over_directions_N_per_m": 0.0, "outer_atoms_move_out_from_slab_middle_A": {"Se": 0.07}}, "ground_state": {"method": "r²SCAN+rVV10", "program": "dft", "energy_above_hull_meV_per_atom": 0, "magnetic_order": "none"}, "notes_on_the_results": {"notes": ["The cut breaks 19.7 Rb–Se (3.43 to 4.23 Å) bonds per nm², besides 6.6 Rb–Se (4.42 Å) contacts, for the two new faces together.", "Another cut of this face gives 0.33 J/m².", "The remaining notes are on the crystal's structure and ground state.", "At its size, the gap in r²SCAN+rVV10 is typically 20 to 40% too narrow, by our tests, and can be under half the real one."]}, "run_times": {"this_property": ["The learned potential PET-OMat, first guess at the structure, which DFT may not use (10 atoms): 9 s on 4 vCPUs (AMD EPYC).", "The learned potential PET-OMat, screening and relaxations of candidate slabs, 5 runs (at most 128 atoms): from 44 s (1 face) to 4.5 min (13 faces) on 16 vCPUs, summing to 11 min.", "r²SCAN+rVV10 relaxation in a fixed cell, 6 runs (cell with vacuum): from 24 s (20 atoms, 12 k-points, 5 steps) to 42 s (40 atoms, 9 k-points, 5 steps) on 16 vCPUs (AMD EPYC), summing to 3.4 min.", "r²SCAN+rVV10 single point, 23 runs: from 16 s (30 atoms, 9 k-points, cell with vacuum) to 12 min (100 atoms, 30 k-points, cell with vacuum) on 16 vCPUs (AMD EPYC), summing to 47 min.", "r²SCAN+rVV10 single point, 6 runs: from 25 s (10 atoms, 5×5×5 k-mesh) to 38 s (10 atoms, 105 k-points) on 4 vCPUs (AMD EPYC), summing to 3.1 min.", "r²SCAN+rVV10 single point with band energies, 3 runs (bands at 16 k-points, cell with vacuum): from 49 s (30 atoms, 20 k-points) to 81 s (40 atoms, 16 k-points) on 16 vCPUs (AMD EPYC), summing to 3.5 min.", "r²SCAN+rVV10 single point with band energies, 2 runs (10 atoms, bands at 1 k-point): 15 s (48 k-points) and 17 s (64 k-points) on 4 vCPUs (AMD EPYC).", "HSE06 single point with band energies (10 atoms, 48 k-points, bands at 1 k-point): 21 s on 16 vCPUs (AMD EPYC).", "HSE06 single point, 3 runs (9 k-points, cell with vacuum): from 60 s (20 atoms) to 2.5 min (30 atoms) on 16 vCPUs (AMD EPYC), summing to 5.6 min.", "Together these used 19 vCPU-hours.", "These runs were for 9 cuts of its faces together."]}}